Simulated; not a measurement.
{"step": "AlH2I* → AlHI* + H*", "face": "θ-CuAl₂(001)", "about": "Part of a network of reactions for the thermal atomic layer deposition of CuAl2 on itself. The slab was cut from the crystal at rev-vdW-DF2's lattice (a = 6.044, c = 4.870 Å), and is 7.1 Å thick, with its lowest 55% of atoms held and Al outermost. In rev-vdW-DF2 it had the lowest surface energy of 29 endings of 9 low-index faces that aren't polar, each in its smallest cell, at chemical potentials midway between those of the film's equilibria with its two neighbouring solids. In rev-vdW-DF2's tests of this slab with Cl, CO and an adatom, a finer k-mesh than the energies' moved an energy of adsorption by up to 0.07 eV (5.8%), a wider cell (where the site was the same) by 0.02 eV (1.8%), and more held layers by 0.10 eV (8.0%), where the percentages are of those energies' mean size. The film is taken to be this form of the crystal, though it may grow in another, or be amorphous.", "method": "Plane-wave PAW DFT in our DFT code. rev-vdW-DF2 made the structures and vibrations, from starts that learned potentials proposed, and r²SCAN+rVV10, optB88-vdW and RPBE are single points on those structures. optB88-vdW is close kin to rev-vdW-DF2, so their agreement shows little, and RPBE has no dispersion, so it binds large fragments too weakly. A star marks what is adsorbed. Each fragment is alone in its cell on a clean face, where a film that grows is crowded and rough. Energies are electronic, with no zero-point energy unless they say so. The slab is Al64Cu24, with its lowest 48 atoms held, in a cell of 1.46 nm² by 25 Å, with a dipole correction. Its k-mesh is 3×3 for structures and 3×3 for energies, which are extrapolated from a Gaussian smearing of 0.2 eV. Each energy had a search for lower electronic states. rev-vdW-DF2's also tested for a magnet, and the other methods have spin only where it found one. Wavenumbers are with the slab held still, so by the reduced mass the stretch of a bond to one of its atoms is too low, by up to about half where that atom is much the lighter. Reactants and products are each at their lowest found, and apart, from runs that aren't among those timed here. Free molecules and solids were relaxed in rev-vdW-DF2 too, in cells and meshes of their own, and each method has one cutoff for them and the slab. Atoms count as bonded within 1.22 times the sum of their covalent radii plus 0.1 Å, and hollows of different stacking aren't told apart.", "search": "The learned potential PET-MAD began 18 scans and 40 guesses with the bonds half made, and refined the lowest, which it also tried at 24 other places. Another learned potential climbed from 32 copies of the lowest tops. DFT tried 3 of the lowest paths, and a lower one may exist. Moves between sites and conformers are taken to be faster than the step. One calculator jumped between all these structures, which is the likely cause of any warning on its trajectory's energy.", "known_errors": ["Against 15 barriers of small molecules on Ru, Rh, Ir and NiAl, derived from measurements (three are those of functionals that match molecular beams, one of them RPBE), the mean absolute error was 0.41 eV (46% of the mean size) in rev-vdW-DF2, 0.50 (55%) in r²SCAN+rVV10, 0.35 (39%) in optB88-vdW and 0.16 (18%) in RPBE. On average rev-vdW-DF2 put the 7 from the gas 0.56 eV (77%) too low, the 5 splittings on the surface 0.29 eV (31%) too low and the 3 recombinations 0.28 eV (22%) too high. In rev-vdW-DF2, 29 differences between them of over 0.2 eV (0.87 on average) were 58% off, and 86% had the right sign. So rev-vdW-DF2 missed our pass mark (0.2 eV and 25%, with differences under 50% off and 85% right in sign). RPBE met it. Trends between faces are barely tested. No measured case had a halogen, a precursor or a large ligand, or was on Mo or a silicide.", "In all 26 whole reactions that were checked against tabulated enthalpies (of metal halides, carbonyls and RuO₄), all four methods put the way from the gaseous precursor to the film too far uphill, by a mean 1.6 to 1.9 eV a molecule (47% to 57% of the mean size). Their spread doesn't show this error, and how it's shared among the steps is unknown.", "A random 162 steps were searched again on PET-MAD alone, about three times as hard and from another seed. In rev-vdW-DF2 its top was over 0.1 eV lower (about 14% of a typical barrier) in 24, and that much higher in 11. Only 10 of the lower ones were converged saddles that lead to the products, and those were at most 0.5 eV lower.", "As a test of the program alone, VASP made r²SCAN+rVV10 single points on the same structures for 1099 steps of smaller fragments without spin. Its barriers differed from our DFT code's by a mean 0.004 eV (0.6% of their mean size), and by at most 0.03."], "outcome": "The top is a saddle that was converged on DFT's forces, with a negative curvature along its mode. DFT relaxations from its two sides gave the structures before and after it. Those could stop at 0.05 eV/Å, so either may be a shelf and no true minimum.", "top_above_the_reactants_eV": {"rev-vdW-DF2": 0.42, "r²SCAN+rVV10": 0.54, "optB88-vdW": 0.35, "RPBE": 0.2, "range": "0.34 eV, 90% of their mean size (0.19 eV without RPBE)"}, "top_above_the_free_molecule_eV": {"rev-vdW-DF2": -1.5, "r²SCAN+rVV10": -1.59, "optB88-vdW": -1.54, "RPBE": -1.13, "range": "0.46 eV, 32% of their mean size (0.09 eV without RPBE)", "signs": "agree"}, "reaction_energy_eV": {"rev-vdW-DF2": 0.17, "r²SCAN+rVV10": 0.27, "optB88-vdW": 0.14, "RPBE": 0.13, "range": "0.14 eV, 79% of their mean size (0.13 eV without RPBE)", "signs": "agree"}, "rates": {"about": "By transition-state theory, at kT/h over the highest in free energy of the top and the two sides, with no tunnelling, diffusion or count of equivalent paths. Where two fragments meet, a constant is per site, and is to be multiplied by both coverages. The adsorbate's atoms vibrate harmonically on a rigid slab, with imaginary modes and those under 50 cm⁻¹ raised to that, which understates the entropy of what is loosely bound.", "°C": [200, 300, 400], "forward": {"rev-vdW-DF2_zero_point_change_to_the_top_eV": -0.03, "rev-vdW-DF2_prefactor_over_the_top_at_300_°C_per_s": "6.6e+12", "log10_rate_constant_per_s": {"rev-vdW-DF2": [8.6, 9.4, 10.0], "r²SCAN+rVV10": [7.4, 8.4, 9.1], "optB88-vdW": [9.4, 10.0, 10.5], "RPBE": [11.1, 11.4, 11.7], "range": [3.7, 3.0, 2.6], "range_without_RPBE": [2.0, 1.6, 1.4]}}, "backward": {"rev-vdW-DF2_zero_point_change_to_the_top_eV": -0.01, "rev-vdW-DF2_prefactor_over_the_top_at_300_°C_per_s": "3.0e+12", "log10_rate_constant_per_s": {"rev-vdW-DF2": [9.8, 10.3, 10.6], "r²SCAN+rVV10": [9.7, 10.2, 10.5], "optB88-vdW": [10.2, 10.6, 10.9], "RPBE": [11.9, 12.0, 12.0], "range": [2.2, 1.8, 1.5], "range_without_RPBE": [0.5, 0.4, 0.4]}}, "from_the_gas": {"about": "Of an ideal gas that is trapped at every collision, and then either leaves or takes this step, on 15 sites a nm².", "collisions_per_site_and_s_at_10_Pa": [6500.0, 5900.0, 5400.0], "log10_chance_per_collision": {"rev-vdW-DF2": [0.0, 0.0, 0.0], "r²SCAN+rVV10": [0.0, 0.0, 0.0], "optB88-vdW": [0.0, 0.0, 0.0], "RPBE": [0.0, 0.0, 0.0], "range": [0.0, 0.0, 0.0], "range_without_RPBE": [0.0, 0.0, 0.0]}}}, "in_rev-vdW-DF2": {"apart": {"AlH2I*": "Al to 4 Al and 1 Cu; H to 1 Al (×2); I to 1 Al", "AlHI*": "Al to 4 Al and 1 Cu; H to 1 Al; I to 1 Al", "H*": "H to 1 Al"}, "along_the_path": {"before": {"eV_against_the_top_on_the_structures_mesh": -0.36, "parting_Al1–H2_Å": 1.71, "bonded": "Al to 3 Al; H to 1 Al (×2)"}, "top": {"eV_against_the_top_on_the_structures_mesh": 0.0, "parting_Al1–H2_Å": 2.33, "bonded": "Al to 3 Al; H to 1 Al (×2)"}, "after": {"eV_against_the_top_on_the_structures_mesh": -0.09, "parting_Al1–H2_Å": 3.24, "bonded": "Al to 3 Al; H to 1 Al (×2)"}}, "at_the_top": {"bonds_to_the_slab_Å": {"Al1–Al(s)": [2.62, 2.68, 2.79], "H2–Al(s)": [1.67], "H3–Al(s)": [1.75]}, "own_bonds_Å": {"Al1–H3": 1.74, "Al1–I4": 2.51}, "bader_charge_e": -1.22, "bader_charges_e": {"Al1": 1.05, "H2": -0.71, "H3": -0.85, "I4": -0.7}, "work_function_eV": {"clean": 4.06, "with_it": 4.6}, "largest_move_of_a_slab_atom_Å": 0.52, "wavenumbers_cm-1": "117i 17 23 85 182 380 394 469 601 1204 1263 1468", "structure_Å": "Al1 0.00 0.00 2.13; H2 -1.65 -1.62 1.87; H3 -1.46 0.91 1.85; I4 0.32 -0.53 4.56; Al(s) 0.62 -1.21 -0.10; Al(s) 1.56 1.53 0.40; Al(s) -1.51 0.86 0.10; Al(s) -2.19 -2.17 0.39"}}, "notes": ["No barrier was sought between the gas and its adsorbed state."], "run_times": ["a search for a fragment's poses with the learned potential PET-MAD (92 atoms): 172 s on 16 vCPUs (AMD EPYC).", "a search for a step's saddles with the learned potential PET-MAD (92 atoms): 1,120 s on 16 vCPUs (AMD EPYC).", "rev-vdW-DF2 search for a saddle and its ends in our DFT code, with the learned potential PET-MAD choosing the steps (92 atoms): 1,140 s on 16 vCPUs (AMD EPYC).", "rev-vdW-DF2 relaxation of a slab in our DFT code (88 atoms): 45 s on 16 vCPUs (AMD EPYC).", "rev-vdW-DF2 single point on a slab in our DFT code, with a search for lower electronic states, 3 runs (88 to 92 atoms): 29 to 273 s each on 16 vCPUs (AMD EPYC).", "r²SCAN+rVV10 single point on a slab in our DFT code, with a search for lower electronic states, 2 runs (88 to 92 atoms): 112 to 178 s each on 16 vCPUs (AMD EPYC).", "optB88-vdW single point on a slab in our DFT code, with a search for lower electronic states, 2 runs (88 to 92 atoms): 32 to 86 s each on 16 vCPUs (AMD EPYC).", "RPBE single point on a slab in our DFT code, with a search for lower electronic states, 2 runs (88 to 92 atoms): 33 to 34 s each on 16 vCPUs (AMD EPYC).", "searches for saddles and their ends with a learned potential, and not DFT (92 atoms): 17 s on one shared H100.", "rev-vdW-DF2 force constants of an adsorbate by finite differences in our DFT code (92 atoms): 703 s on 16 vCPUs (AMD EPYC)."]}